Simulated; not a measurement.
{"formula": "VAs", "space_group": "I4_1md", "property": "magnetic ground state among collinear orders", "method": {"name": "r²SCAN", "program": "dft", "known_error": "On metals of V to Ni other than oxides and halides in our tests, it told rightly whether a magnet has a net moment or is an antiferromagnet in 82 of 96, made strong magnets' net moments 14% too large on average, and gave moments to 13 of 22 that have no magnetic order. Its competing phases and elements may have used any of our builds. Put on one zero, their energies agreed within 0.13 meV per atom in nine of ten, but about one magnetic run in fifty ended in another state."}, "notes": ["The moments are spins alone, and a site's is that within a sphere whose radius is about 0.4 of its atom's shortest bond.", "Plain r²SCAN's moments in the antiferromagnetic metals that we tested were about right where the measured ones are large, but 1 to 2 μB too high where those are about 2 μB or less. Plain r²SCAN also gives moments, small or large, to many metals that have no magnetic order."], "caution": "Some of these results are doubtful; see the notes after them.", "structure": {"cell": {"a": 3.294, "c": 11.213}, "sites": [["V", "4a", 0, 0, 0], ["As", "4a", 0, 0, 0.4174]], "relaxed_in": "r²SCAN", "starting_structure": "a calculated one from the Alexandria database"}, "values": {"magnetic_order": "antiferromagnetic", "kind_of_order_is_decided_in_this_method": true, "net_moment_μB_per_formula_unit": 0.0, "site_moments_μB": {"V": [0.82, -0.82], "As": [0.04, -0.04]}, "list_of_orders": [{"order": "the ground state's order (spins opposed in all of the V–V pairs at 3.21 Å)", "energy_meV_per_magnetic_atom": -4.7}, {"order": "no moments", "energy_meV_per_magnetic_atom": 0}]}, "ground_state": {"method": "r²SCAN", "program": "dft", "energy_above_hull_meV_per_atom": 121}, "notes_on_the_results": {"notes": ["By their coarse meshes of k-points, the list's energies can be several meV off.", "The crystal lies 121 meV per atom above another structure of this formula, one from the Materials Project in space group Cmcm.", "Spins are opposed in all of the V–V pairs at 3.25 Å and in none at 3.29 Å. The spins form alternating (001) layers, 2.8 Å apart. DFT often gives a metal weak moments that the real one lacks, so this one's may not be real.", "This is the lowest state found from eight collinear starts. The list's distances and energies, per V, are from rougher runs with fewer k-points, on the structure relaxed from parallel spins. With the two compared states relaxed and with the full k-points, this state lies 8.2 meV per V below the state without moments.", "The ground state's bands, in r²SCAN, touch or overlap only slightly, and that functional can close a real gap."]}}